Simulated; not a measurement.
{"material": "amorphous SiO₂/largely crystalline HfO₂ with an oxide layer of 75% Gd and 25% Li", "family": "dipole layers between amorphous silica and largely crystalline hafnia", "design": {"dopant": "Gd", "codopant": "Li", "share": 25}, "added_cations_1e14_per_cm2": {"Gd": 5.44, "Li": 1.81}, "method": "Learned potentials made this structure. NEP89 quenched the two films, and PET-MAD relaxed them, and then, with every mass set to 25 u, melted the middle of the stack at 5000 K, held it at 3200 K for 4.5 ps, cooled it to 1400 K in 9 ps and then to 100 K, and relaxed it. r²SCAN in VASP at 420 eV (PAW, Γ point, dipole correction) then relaxed it for up to 12 steps, towards 0.12 eV/Å. Atoms tagged 0 stayed where the potentials put them, and those tagged 2 moved as one body. A threshold shift is the vacuum step of a blank, which is the same stack with a layer of HfO₂, less this stack's. The learned potential is poor for open 4f shells, so it melted Y in place of Gd, and only the DFT relaxation tells the two apart. There Gd is trivalent, with its 4f electrons held in the core, so their levels are left out of the gap. Our DFT code has no PAW file of Eu, Gd or Yb with 4f in the core, so VASP calculated these cells. The undoped ones are our DFT code's.", "check_against_measurements": "This method missed its check: for six elements, differences between mean shifts were 0.32 V off, where 0.25 was allowed and predicting no change gives 0.44. That supports a large change's direction, and not its size. The other quantities are unchecked. Measured with Gd alone, in other stacks: about −0.35 V from a cap of unknown dose, though +0.11 V without the gate's silicon overlayer (Caraveo-Frescas et al., Applied Physics Letters, 2012). No measured shift was compared for Li.", "limits": "There is no silicon channel, gate metal or fixed charge, and the layer was put at the interface by hand. The potentials have no explicit long-range electrostatics. PET-MAD's energies favour large dipoles more than r²SCAN's do, so it probably exaggerates differences between layers. The slab's free faces can set its gap. The melt's height is fixed by an assumed volume for each oxide, which the added thickness mostly repeats.", "note": "This is one small glass. Its step scatters from glass to glass by 0.6 to 1.2 V, depending on the layer, so only the mean of many is a prediction. A state's shares are of its weight inside VASP's PAW spheres, and another division would give other shares.", "zero_of_the_shifts": "The blank only adds HfO₂ to HfO₂, which should shift nothing, yet its vacuum step lies 0.26 ± 0.05 V from that of the stack with no layer, for an unknown cause. So the zero of these shifts is unsure by about that much, and those from the blank were mostly more negative than the measured ones.", "threshold_shift_of_all_cells_V": {"mean": -0.629, "standard_error": 0.085, "cells": 126, "mean_from_the_stack_with_no_layer": -0.366}, "r2SCAN": {"vacuum_step_hafnia_less_silica_eV": -0.491, "slab_gap_eV": 4.364, "highest_filled_state_shares": {"O": 0.92, "Si": 0.0, "Hf": 0.06, "Gd": 0.02, "Li": 0.0}, "lowest_empty_state_shares": {"O": 0.54, "Si": 0.4, "Hf": 0.0, "Gd": 0.02, "Li": 0.03}, "threshold_shift_V": -0.898, "largest_force_left_eV_per_angstrom": 0.352, "dopants": {"Gd": {"effective_coordination_number": 5.62, "oxygen_bond_angstrom": 2.307, "share_of_its_oxygens_on_Si": 0.43, "share_of_its_oxygens_on_Hf": 0.65}, "Li": {"effective_coordination_number": 1.92, "oxygen_bond_angstrom": 1.98, "share_of_its_oxygens_on_Si": 1.0, "share_of_its_oxygens_on_Hf": 0.0}}, "Si_O_Si_bridges": 42, "oxygens_on_one_Si": 12, "O_O_bonds": 0}, "structure_from_the_learned_potentials": {"cell_angstrom": [10.5, 10.5, 29.0], "elements": "O O O Si O O Si Si O O O O O O Si O O Si Si O O O Si O O Si Si Si Si O O O Si Si O O O O O O O O O Si O Si O O O O O O Si Si Si O Si O Si O Si O O Si O Si Si O O O O O O O Hf O O O Hf O O O Hf O O O O Hf Hf Hf O Hf Hf Hf O Hf Hf O Hf O Hf Hf O O O Hf Hf O O O O O Hf O O O Hf O O O Hf Hf O Hf O Hf Hf O O O O O O O O O Hf O O O O O O O O Gd O Li O O O O Gd Li Gd O O Gd O O Gd Gd", "tags": "001010111011001110000110000011110101011110001100110011000111111100001100212122211211121222112121112111212212211112122212222121111112221122221212111111111111111111", "positions_angstrom": [[1.993, 1.491, 8.964], [4.124, 2.274, 7.567], [9.198, 10.342, 10.881], [9.264, 4.665, 6.043], [5.165, 9.672, 13.77], [5.684, 2.677, 5.536], [3.893, 9.92, 12.807], [3.645, 4.799, 10.817], [8.556, 8.449, 9.725], [8.797, 4.752, 7.598], [7.383, 8.409, 14.179], [0.853, 5.864, 10.015], [2.145, 7.383, 8.028], [10.11, 0.345, 8.72], [6.434, 5.51, 10.584], [9.4, 8.149, 12.441], [3.579, 3.667, 9.661], [0.971, 0.713, 7.957], [4.201, 2.12, 5.962], [4.209, 0.537, 5.599], [8.827, 8.846, 6.053], [3.906, 3.536, 14.076], [8.83, 10.03, 9.275], [0.707, 1.694, 6.674], [6.186, 9.282, 6.032], [2.077, 8.446, 6.795], [9.853, 7.606, 6.363], [4.667, 9.713, 6.42], [6.166, 9.208, 14.95], [5.957, 7.094, 10.588], [7.846, 5.311, 11.343], [6.679, 4.848, 9.1], [0.854, 7.152, 8.992], [8.712, 3.918, 11.383], [7.365, 2.613, 7.667], [5.21, 4.673, 11.303], [4.688, 10.034, 8.009], [2.497, 9.515, 13.439], [0.985, 6.255, 12.915], [0.557, 8.342, 10.184], [5.974, 2.039, 13.903], [10.065, 7.369, 7.989], [2.804, 2.816, 5.389], [7.881, 3.848, 8.584], [3.961, 1.06, 12.548], [7.181, 3.115, 13.799], [1.689, 9.894, 7.399], [1.978, 3.761, 7.666], [10.229, 4.256, 11.773], [3.515, 6.434, 10.553], [3.549, 8.567, 6.119], [7.71, 10.076, 8.056], [4.327, 1.978, 13.897], [0.967, 5.31, 11.616], [2.926, 2.761, 8.534], [8.186, 3.61, 5.37], [1.425, 3.113, 6.28], [4.177, 9.044, 11.341], [8.995, 8.297, 14.043], [9.716, 9.632, 14.647], [4.533, 7.406, 11.446], [7.998, 2.887, 12.388], [6.776, 10.45, 15.776], [9.641, 8.711, 10.984], [9.304, 6.249, 5.626], [7.235, 2.443, 6.044], [7.643, 9.903, 6.445], [7.726, 0.898, 5.754], [8.665, 3.278, 9.871], [2.357, 4.444, 11.715], [0.268, 4.088, 5.71], [0.856, 7.983, 5.811], [8.329, 4.785, 23.578], [9.154, 8.288, 19.802], [1.785, 3.032, 23.202], [9.502, 1.28, 19.933], [8.327, 1.286, 23.573], [0.314, 10.034, 21.816], [9.7, 8.283, 22.103], [4.249, 1.352, 19.916], [9.246, 10.399, 17.751], [0.312, 3.035, 21.814], [5.145, 8.253, 17.957], [1.21, 8.071, 15.87], [9.464, 4.729, 19.954], [3.036, 10.04, 21.618], [4.156, 8.325, 19.896], [1.786, 10.034, 23.204], [1.786, 6.532, 23.197], [7.036, 6.533, 23.205], [3.979, 3.221, 17.754], [2.824, 3.099, 19.494], [4.452, 8.285, 22.1], [2.734, 10.0, 19.446], [3.08, 8.285, 23.57], [8.206, 10.15, 19.494], [8.149, 6.402, 19.507], [6.213, 5.284, 16.466], [7.033, 3.033, 23.202], [5.391, 8.144, 15.928], [8.018, 2.991, 19.456], [0.189, 4.735, 18.226], [0.637, 1.284, 23.63], [6.521, 2.82, 17.952], [3.08, 4.783, 23.568], [9.7, 1.284, 22.102], [0.3, 1.355, 18.153], [5.889, 8.287, 23.63], [5.562, 3.032, 21.812], [6.579, 7.145, 18.705], [1.627, 8.3, 19.624], [1.642, 4.736, 19.79], [5.511, 1.105, 18.391], [3.038, 6.535, 21.614], [4.092, 6.447, 17.978], [5.564, 6.535, 21.816], [4.447, 1.283, 22.102], [0.639, 4.786, 23.628], [9.138, 6.154, 17.756], [8.288, 10.034, 21.619], [7.035, 10.034, 23.202], [9.698, 4.784, 22.103], [8.33, 8.284, 23.576], [5.414, 4.711, 18.178], [0.639, 8.281, 23.628], [2.731, 6.517, 19.485], [1.047, 6.331, 14.95], [6.819, 4.679, 13.979], [4.593, 6.952, 12.957], [1.405, 10.128, 17.784], [6.934, 4.719, 19.57], [8.286, 6.534, 21.62], [0.314, 6.533, 21.808], [5.888, 4.783, 23.627], [6.956, 1.272, 19.85], [1.315, 6.373, 17.982], [4.451, 4.783, 22.098], [5.886, 1.283, 23.628], [3.033, 3.029, 21.615], [3.079, 1.285, 23.578], [4.19, 4.74, 19.969], [8.284, 3.037, 21.618], [0.499, 1.429, 16.03], [5.566, 10.035, 21.809], [1.718, 1.316, 19.666], [0.218, 8.239, 17.896], [0.209, 4.75, 15.969], [3.616, 10.133, 9.484], [9.338, 3.0, 17.919], [6.518, 9.79, 18.472], [1.437, 3.104, 17.892], [8.251, 2.866, 15.008], [4.857, 5.611, 14.618], [6.083, 8.997, 8.845], [8.756, 0.834, 15.701], [2.771, 5.434, 15.376], [3.4, 1.329, 15.117], [8.334, 5.08, 15.733], [4.066, 10.107, 17.887], [9.397, 6.884, 14.77], [1.694, 10.151, 15.337], [2.364, 3.276, 15.841]]}, "structure_after_r2SCAN": {"cell_angstrom": [10.5, 10.5, 29.0], "elements": "O O O Si O O Si Si O O O O O O Si O O Si Si O O O Si O O Si Si Si Si O O O Si Si O O O O O O O O O Si O Si O O O O O O Si Si Si O Si O Si O Si O O Si O Si Si O O O O O O O Hf O O O Hf O O O Hf O O O O Hf Hf Hf O Hf Hf Hf O Hf Hf O Hf O Hf Hf O O O Hf Hf O O O O O Hf O O O Hf O O O Hf Hf O Hf O Hf Hf O O O O O O O O O Hf O O O O O O O O Gd O Li O O O O Gd Li Gd O O Gd O O Gd Gd", "tags": "001010111011001110000110000011110101011110001100110011000111111100001100212122211211121222112121112111212212211112122212222121111112221122221212111111111111111111", "positions_angstrom": [[1.993, 1.491, 8.964], [4.124, 2.274, 7.567], [9.202, 10.274, 10.882], [9.264, 4.665, 6.043], [5.236, 9.564, 13.613], [5.684, 2.677, 5.536], [4.011, 9.797, 12.571], [3.72, 4.772, 10.776], [8.542, 8.428, 9.663], [8.797, 4.752, 7.598], [7.653, 8.835, 14.296], [0.858, 5.819, 9.944], [2.145, 7.383, 8.028], [10.11, 0.345, 8.72], [6.514, 5.451, 10.571], [9.246, 7.95, 12.311], [3.636, 3.617, 9.657], [0.971, 0.713, 7.957], [4.201, 2.12, 5.962], [4.209, 0.537, 5.599], [8.827, 8.846, 6.053], [4.032, 3.349, 13.756], [8.834, 10.022, 9.257], [0.707, 1.694, 6.674], [6.186, 9.282, 6.032], [2.077, 8.446, 6.795], [9.853, 7.606, 6.363], [4.667, 9.713, 6.42], [6.139, 9.178, 14.9], [6.079, 7.03, 10.483], [7.949, 5.22, 11.274], [6.665, 4.786, 9.091], [0.854, 7.152, 8.992], [8.812, 3.818, 11.285], [7.365, 2.613, 7.667], [5.273, 4.645, 11.299], [4.688, 10.034, 8.009], [2.588, 9.36, 13.075], [0.95, 6.241, 12.767], [0.552, 8.305, 10.187], [6.075, 1.789, 13.662], [10.065, 7.369, 7.989], [2.804, 2.816, 5.389], [7.881, 3.848, 8.584], [4.109, 0.912, 12.225], [7.254, 2.885, 13.568], [1.689, 9.894, 7.399], [1.978, 3.761, 7.666], [10.323, 4.133, 11.707], [3.612, 6.383, 10.414], [3.549, 8.567, 6.119], [7.71, 10.076, 8.056], [4.428, 1.798, 13.609], [0.997, 5.256, 11.514], [2.926, 2.761, 8.534], [8.186, 3.61, 5.37], [1.425, 3.113, 6.28], [4.361, 8.98, 11.104], [9.135, 8.208, 13.935], [10.08, 9.473, 14.326], [4.644, 7.35, 11.286], [8.073, 2.701, 12.162], [6.433, 10.466, 15.893], [9.609, 8.638, 10.935], [9.304, 6.249, 5.626], [7.235, 2.443, 6.044], [7.643, 9.903, 6.445], [7.726, 0.898, 5.754], [8.77, 3.245, 9.766], [2.417, 4.46, 11.661], [0.268, 4.088, 5.71], [0.856, 7.983, 5.811], [8.424, 4.358, 23.178], [9.218, 7.844, 19.444], [1.88, 2.605, 22.802], [9.595, 0.855, 19.566], [8.422, 0.858, 23.174], [0.409, 9.606, 21.417], [9.795, 7.855, 21.703], [4.344, 0.925, 19.437], [9.294, 9.997, 17.382], [0.407, 2.607, 21.415], [5.21, 7.78, 17.687], [1.375, 7.782, 15.596], [9.545, 4.327, 19.588], [3.132, 9.613, 21.219], [4.252, 7.897, 19.539], [1.881, 9.606, 22.804], [1.881, 6.104, 22.798], [7.132, 6.105, 22.806], [3.952, 3.061, 17.326], [2.937, 2.694, 19.103], [4.547, 7.858, 21.7], [2.851, 9.654, 19.075], [3.175, 7.858, 23.17], [8.309, 9.705, 19.141], [8.2, 5.956, 19.175], [6.283, 4.957, 16.171], [7.128, 2.605, 22.803], [5.543, 7.865, 15.648], [8.06, 2.552, 19.086], [0.262, 4.337, 17.907], [0.732, 0.857, 23.23], [6.494, 2.442, 17.649], [3.175, 4.355, 23.168], [9.795, 0.856, 21.703], [0.37, 0.98, 17.856], [5.984, 7.859, 23.23], [5.657, 2.605, 21.412], [6.556, 6.52, 18.36], [1.749, 7.915, 19.24], [1.734, 4.339, 19.417], [5.693, 0.561, 17.88], [3.134, 6.107, 21.214], [4.104, 6.055, 17.584], [5.659, 6.107, 21.416], [4.542, 0.855, 21.703], [0.734, 4.358, 23.228], [9.21, 5.77, 17.453], [8.383, 9.606, 21.219], [7.13, 9.606, 22.802], [9.793, 4.356, 21.703], [8.425, 7.856, 23.176], [5.512, 4.355, 17.882], [0.734, 7.853, 23.229], [2.786, 6.111, 19.11], [1.103, 6.055, 14.765], [6.881, 4.443, 13.72], [4.716, 6.931, 12.8], [1.48, 9.806, 17.47], [7.034, 4.266, 19.274], [8.382, 6.106, 21.22], [0.409, 6.105, 21.408], [5.983, 4.356, 23.227], [7.074, 0.799, 19.371], [1.362, 5.971, 17.602], [4.546, 4.356, 21.698], [5.981, 0.855, 23.229], [3.128, 2.601, 21.215], [3.174, 0.857, 23.178], [4.28, 4.342, 19.604], [8.379, 2.609, 21.218], [0.492, 1.117, 15.738], [5.661, 9.607, 21.41], [1.811, 0.935, 19.337], [0.278, 7.89, 17.58], [0.271, 4.414, 15.649], [3.694, 10.239, 9.527], [9.363, 2.603, 17.561], [6.625, 9.195, 18.23], [1.464, 2.697, 17.591], [8.328, 2.603, 14.754], [4.906, 5.44, 14.403], [6.069, 8.989, 8.912], [8.821, 0.533, 15.398], [2.804, 5.184, 15.042], [3.481, 1.111, 14.775], [8.406, 4.814, 15.493], [4.156, 9.64, 17.508], [9.399, 6.797, 14.697], [1.773, 9.882, 15.042], [2.442, 3.023, 15.563]]}, "run_times": ["melt and quench of 2 cells with the learned potential PET-MAD, 64 runs (162 atoms): 2,185 to 7,418 s each on 4 vCPUs (AMD EPYC, Intel Xeon).", "r²SCAN relaxation in VASP, 126 runs (162 atoms): 1,263 to 5,955 s each on 16 vCPUs (AMD EPYC, Intel Xeon).", "HSE06 single point in VASP, 4 runs (162 atoms): 1,555 to 2,656 s each on 16 vCPUs (AMD EPYC)."]}